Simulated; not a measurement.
{"formula": "FeGe(OH)6", "space_group": "P-1", "property": "the elastic constants, and the bulk, shear and Young's moduli", "method": {"name": "small strains, starting from the crystal as relaxed in optB88-vdW", "program": "VASP 6.6.1", "run_in": "optB88-vdW", "as_run": ["VASP strained the relaxed crystal, in optB88-vdW."], "in_general": "The cell is strained slightly along each independent direction, its atoms are relaxed, and the elastic constants are read from the stresses, in the ground state's own method and magnetic order. The moduli are Hill's means for a dense polycrystal at 0 K. They say how a perfect crystal gives at first, and nothing of when it yields or breaks. Our DFT code, VASP or ABINIT gives the forces and stresses, and our own scripts fit the constants to them. Outside our DFT code they also relax the atoms, and they correct VASP's stress for its cutoff.", "caveats": ["The real crystal is in P4₂/n, with its H disordered. This is an ordered model of it."]}, "notes": ["VASP strained the relaxed crystal, in optB88-vdW."], "structure": {"cell": {"a": 7.471, "b": 7.559, "c": 7.584, "alpha": 90.13, "beta": 90.28, "gamma": 90.3}, "sites": [["Fe", "1a", 0, 0, 0], ["Fe", "1e", 0.5, 0.5, 0], ["Fe", "1f", 0.5, 0, 0.5], ["Fe", "1g", 0, 0.5, 0.5], ["Ge", "1b", 0, 0, 0.5], ["Ge", "1c", 0, 0.5, 0], ["Ge", "1d", 0.5, 0, 0], ["Ge", "1h", 0.5, 0.5, 0.5], ["O", "2i", 0.0588, 0.4261, 0.7658], ["O", "2i", 0.074, 0.0753, 0.7316], ["O", "2i", 0.0851, 0.736, 0.9384], ["O", "2i", 0.0877, 0.7649, 0.5533], ["O", "2i", 0.2344, 0.0667, 0.4178], ["O", "2i", 0.2375, 0.434, 0.0767], ["O", "2i", 0.2629, 0.0814, 0.0611], ["O", "2i", 0.265, 0.4216, 0.4286], ["O", "2i", 0.4122, 0.5547, 0.7341], ["O", "2i", 0.4169, 0.9416, 0.7636], ["O", "2i", 0.4285, 0.767, 0.0733], ["O", "2i", 0.4376, 0.7353, 0.4291], ["H", "2i", 0.0662, 0.2933, 0.7583], ["H", "2i", 0.096, 0.7393, 0.8082], ["H", "2i", 0.2006, 0.0355, 0.7415], ["H", "2i", 0.2126, 0.7612, 0.5089], ["H", "2i", 0.2392, 0.0594, 0.2863], ["H", "2i", 0.2409, 0.4385, 0.2091], ["H", "2i", 0.2595, 0.2144, 0.058], ["H", "2i", 0.2607, 0.2897, 0.4361], ["H", "2i", 0.2876, 0.509, 0.7367], ["H", "2i", 0.2999, 0.7572, 0.037], ["H", "2i", 0.4036, 0.811, 0.7599], ["H", "2i", 0.4336, 0.739, 0.2978]], "relaxed_in": "optB88-vdW", "starting_structure": "one from the Crystallography Open Database (Ross et al., American Mineralogist, 1988), to which we added H by geometry"}, "values": {"bulk_modulus_in_GPa": null, "shear_modulus_in_GPa": null, "Young's_modulus_in_GPa": null}, "notes_on_the_results": {"notes": ["Stiffness: no result. A strained cell's calculation didn't finish."]}, "run_times": {"this_calculation": ["The learned potential PET-OMat, finite-difference Hessian to precondition DFT's relaxation, 5 runs (56 atoms): 25 to 38 s each on 4 vCPUs, summing to 2.5 min.", "VASP, optB88-vdW relaxation in a fixed cell for the elastic constants, unfinished (56 atoms, 6×6×6 k-mesh, spin-polarised): 5.0 h on 32 vCPUs (AMD EPYC).", "Together these used 160 vCPU-hours."]}}